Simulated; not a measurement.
{"formula": "Ag2BiO3", "space_group": "Pnn2", "property": "lattice thermal conductivity", "of": {"temperature_K": 600}, "method": {"name": "the phonons' Boltzmann equation with three-phonon, four-phonon and isotope scattering, and wave-like tunnelling between branches, on forces from r²SCAN", "program": "The DFT code, phono3py 4.13 and FourPhonon 1.3, with our own scripts for the force constants", "known_error": "In our tests near 300 K, some in PBEsol, crystals that were too anharmonic for this method or had imaginary modes came out at 0.3 to 4 times the measured value."}, "notes": ["An element's sites are numbered in the order in which the structure lists them.", "Wavevectors q are in the reciprocal axes of the conventional cell.", "The vibrations are calculated without spin–orbit coupling, which can shift them with such heavy atoms.", "The remaining notes are on the crystal's structure and ground state.", "r²SCAN puts Cu's and Ag's filled d levels too high, so such a compound's gap is typically 0.8 to 1.5 eV too narrow, and can close."], "caution": "Some of these results are doubtful; see the notes after them.", "structure": {"cell": {"a": 6.041, "b": 6.302, "c": 9.595}, "sites": [["Ag", "4c", 0.0278, 0.2532, 0], ["Ag", "4c", 0.2467, 0.0011, 0.2569], ["Bi", "2a", 0, 0, 0.6459], ["Bi", "2b", 0, 0.5, 0.3554], ["O", "4c", 0.1085, 0.7139, 0.5075], ["O", "4c", 0.1738, 0.6844, 0.1968], ["O", "4c", 0.1969, 0.8214, 0.8186]], "relaxed_in": "r²SCAN", "starting_structure": "a measured one from the Crystallography Open Database"}, "values": {"conductivity_W_per_m_K": null}, "ground_state": {"method": "r²SCAN", "program": "dft", "energy_above_hull_meV_per_atom": 0, "magnetic_order": "none"}, "notes_on_the_results": {"notes": ["The conductivity isn't settled, since in displacements as large as thermal motion's at 600 K the cubic forces are 30.8% of the harmonic ones, and we trust force constants of the lattice at rest only up to 30%. The fitted force constants give no imaginary phonon.", "Its phonons' widths are on average 41.9% of their frequencies, counting none as over 100%, where we trust this perturbation theory only up to 8%. Without four-phonon scattering, whose calculated rates are unsure once they are so high, the mean width would be 18.0%. The solution itself came to 0.56 W/(m K), as a mean over directions. That and the figures below may be far off, and count as no values. In our tests, crystals that were too anharmonic mostly came out at 0.4 to 0.9 times their measured conductivities, but CuI at 4 times. The force constants were fitted to the forces in 70 randomly displaced supercells, with Born charges found by perturbation theory with r²SCAN.", "By direction, the solution came to 0.54 W/(m K) along a, 0.68 along b and 0.45 along c.", "The heat capacity is 2.63 MJ/(m³ K). In displacements as large as classical thermal motion's, the cubic forces are 31% of the harmonic ones. The strongest bonds set that figure, which says little of a loosely held atom. Over all the modes, most of which carry little heat, the phonons' widths are on average 41.9% of their frequencies, and would be 18.0% without four-phonon scattering. Four-phonon collisions make 43% of the scattering of those that carry the heat.", "Half of the heat is carried by phonons below 155 cm⁻¹, and nine tenths below 468, in a spectrum that reaches 517 and whose widest gap runs from 207 to 261. Half is carried by free paths of over 0.15 nm, in modes that hold 9.2% of the heat capacity. Half is carried by phonons that are faster than 1.1 km/s, and half by those that live longer than 0.14 ps. These medians follow whichever modes still carry the heat, so more scattering can raise them.", "By frequency, in steps of 50 cm⁻¹ from zero, the shares of the heat are 19, 15, 13, 14, 0, 3, 7, 6, 14 and 8%, with 2% above 500. By branch, counted from the lowest at each wavevector, the first 6 carry 8, 7, 1, 1, 1 and 1%, and the other 66 together 82%.", "These are the 8 modes with the largest shares of the heat on this mesh of 245 wavevectors, each with its number of equivalent wavevectors, its frequency, speed and lifetime, and their joint share: branch 2 at q = (1/7, 0, 0), ×2, 12 cm⁻¹, 1.4 km/s, 4.0 ps, 2.6%; branch 1 at q = (0, 1/7, 0), ×2, 10 cm⁻¹, 1.4 km/s, 4.4 ps, 2.4%; branch 1 at q = (1/7, 0, 1/5), ×4, 15 cm⁻¹, 1.4 km/s, 1.2 ps, 1.2%; branch 2 at q = (1/7, 1/7, 1/5), ×8, 19 cm⁻¹, 1.4 km/s, 0.62 ps, 1.2%; branch 1 at q = (1/7, 1/7, 0), ×4, 14 cm⁻¹, 1.4 km/s, 0.67 ps, 0.7%; branch 35 at q = (0, 3/7, 1/5), ×4, 150 cm⁻¹, 2.7 km/s, 0.25 ps, 0.7%; branch 5 at q = (0, 1/7, 0), ×2, 31 cm⁻¹, 2.9 km/s, 0.26 ps, 0.6%; branch 2 at q = (1/7, 1/7, 0), ×4, 16 cm⁻¹, 1.3 km/s, 0.65 ps, 0.6%. The modes nearest Γ also stand for the longer waves that the mesh misses, so their shares, and those of the lowest frequencies, depend on the mesh. The four-phonon rates are sampled at random, so the lifetime and share of a mode that is scattered mostly that way can be far off.", "It would be 14% higher without four-phonon scattering, the same with one isotope of each element, and the same by relaxation times, which treat every collision as resisting the flow. Tunnelling between modes gives 90% of it, or 0.50 W/(m K), which is left out of the shares of the heat above. In grains of 100 nm, whose walls scatter every phonon, it is 0.56 W/(m K), or 100% as much. That includes 0.50 W/(m K) of tunnelling, which was calculated again with the walls' scattering added to the modes' widths. Of the heat in those grains, tunnelling aside, half is carried below 156 cm⁻¹ and nine tenths below 468, and the lowest three branches carry 16%. With tunnelling, the conductivity within such a grain is 0.54 W/(m K) along a, 0.68 along b and 0.45 along c. Tunnelling isn't calculated again for the mean values without four-phonon scattering and with one isotope of each element, but is held at 0.50 W/(m K).", "By the fitted force constants, the lowest optical mode at Γ is 20 cm⁻¹, with 74% of its kinetic energy on Ag (43% on Ag1 and 31% on Ag2) and 20% on Bi (10% on Bi2); and the lowest mode of the waves that double the cell, at q = (0, 0, 1/2), is 10 cm⁻¹, with 60% of its kinetic energy on Ag (32% on Ag2 and 28% on Ag1) and 30% on Bi (16% on Bi2 and 14% on Bi1). Under 40 cm⁻¹ the fit can be off by tens of cm⁻¹, and can hide a weak instability. A mode can be low because its atoms are heavy, so these shares needn't show which atom is held most loosely.", "At 600 K its phonons are strongly damped. Heat then also shifts their frequencies, which is left out, and can change the value by a third or more.", "In its harmonic spectrum, by frozen waves, a mode at Γ or on the zone's boundary is too soft, beside the calculation's noise, to be sure of its frequency or that it's real."]}, "run_times": {"this_property": ["Drawing of randomly displaced supercells: 2 s on 4 vCPUs (AMD EPYC).", "r²SCAN single point, 74 runs: from 16 s (96 atoms, 4 k-points) to 99 s (120 atoms, 2×2×2 k-mesh) on 16 vCPUs, summing to 41 min.", "r²SCAN DFPT permittivity and Born charges with their ground state (24 atoms, 72 k-points, further k-points of its own for the field's response): 84 s on 16 vCPUs (AMD EPYC).", "phono3py and FourPhonon, phonon Boltzmann transport with three-phonon scattering and randomly sampled four-phonon processes, after a fit of force constants to given forces (24 atoms, 245 three-phonon q-points): 6.2 min on 16 vCPUs (AMD EPYC).", "Together these used 13 vCPU-hours."]}}